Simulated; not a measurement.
{"material": "amorphous SiO₂/largely crystalline HfO₂ with an oxide layer of 75% Ho and 25% Ce", "family": "dipole layers between amorphous silica and largely crystalline hafnia", "design": {"dopant": "Ho", "codopant": "Ce", "share": 25}, "added_cations_1e14_per_cm2": {"Ce": 1.81, "Ho": 5.44}, "method": "Learned potentials made this structure. NEP89 quenched the two films, and PET-MAD relaxed them, and then, with every mass set to 25 u, melted the middle of the stack at 5000 K, held it at 3200 K for 4.5 ps, cooled it to 1400 K in 9 ps and then to 100 K, and relaxed it. r²SCAN in our DFT code at 500 eV (PAW, Γ point, dipole correction) then relaxed it for up to 12 steps, towards 0.12 eV/Å. Atoms tagged 0 stayed where the potentials put them, and those tagged 2 moved as one body. The undoped stacks' and crystalline oxides' values were calculated beforehand in our DFT code, with the same PAW files. A threshold shift is the vacuum step of a blank, which is the same stack with a layer of HfO₂, less this stack's. The learned potential is poor for open 4f shells, so it melted Y in place of Ho, and only the DFT relaxation tells the two apart. There Ho is trivalent, with its 4f electrons held in the core, so their levels are left out of the gap.", "check_against_measurements": "This method missed its check: for six elements, differences between mean shifts were 0.32 V off, where 0.25 was allowed and predicting no change gives 0.44. That supports a large change's direction, and not its size. The other quantities are unchecked. No measured shift was compared for Ce. No measured shift was compared for Ho.", "limits": "There is no silicon channel, gate metal or fixed charge, and the layer was put at the interface by hand. The potentials have no explicit long-range electrostatics. PET-MAD's energies favour large dipoles more than r²SCAN's do, so it probably exaggerates differences between layers. The slab's free faces can set its gap. The melt's height is fixed by an assumed volume for each oxide, which the added thickness mostly repeats.", "note": "This is one small glass. Its step scatters from glass to glass by 0.6 to 1.2 V, depending on the layer, so only the mean of many is a prediction. A state's shares are as our DFT code divides it among the atoms, and another division would give other shares.", "caution": "Some of these results are doubtful; see the notes after them.", "zero_of_the_shifts": "The blank only adds HfO₂ to HfO₂, which should shift nothing, yet its vacuum step lies 0.26 ± 0.05 V from that of the stack with no layer, for an unknown cause. So the zero of these shifts is unsure by about that much, and those from the blank were mostly more negative than the measured ones.", "threshold_shift_of_all_cells_V": {"mean": -0.411, "standard_error": 0.067, "cells": 126, "mean_from_the_stack_with_no_layer": -0.133}, "r2SCAN": {"vacuum_step_hafnia_less_silica_eV": -0.49, "slab_gap_eV": 1.631, "highest_filled_state_shares": {"O": 0.95, "Si": 0.0, "Hf": 0.04, "Ho": 0.0, "Ce": 0.0}, "lowest_empty_state_shares": {"O": 0.03, "Si": 0.0, "Hf": 0.0, "Ho": 0.0, "Ce": 0.96}, "threshold_shift_V": -1.054, "largest_force_left_eV_per_angstrom": 0.118, "dopants": {"Ce": {"effective_coordination_number": 3.29, "oxygen_bond_angstrom": 2.123, "share_of_its_oxygens_on_Si": 0.17, "share_of_its_oxygens_on_Hf": 0.33}, "Ho": {"effective_coordination_number": 5.26, "oxygen_bond_angstrom": 2.253, "share_of_its_oxygens_on_Si": 0.48, "share_of_its_oxygens_on_Hf": 0.52}}, "Si_O_Si_bridges": 42, "oxygens_on_one_Si": 12, "O_O_bonds": 0}, "structure_from_the_learned_potentials": {"cell_angstrom": [10.5, 10.5, 29.0], "elements": "O Si Si Si O O O Si O O O O O O O Si O O Si Si O O Si O O Si O O Si O Si O Si O Si O O O Si O O O O O Si Si O O O Si O O O O Si O O Si O O O O O Si O Si O Si Si Si O O O O O Hf O Hf O O Hf Hf Hf Hf Hf O O O Hf O O O O Hf O Hf O O O O O O O O O O O O O Hf O Hf Hf O Hf Hf O O O O Hf Hf O O O Hf O O Hf O Hf Hf Hf O O O Hf O O O O Hf O O O O O Ho O Ce O O Ho O O Ho Ce O O Ho Ho Ho O O O", "tags": "111010100110101011000100100011101000011111101111011010101000010100111010111121111111212121222221221212221222122122211111211122211122221122122121111111111111111111111", "positions_angstrom": [[1.634, 8.824, 15.667], [6.966, 8.558, 10.271], [1.495, 7.4, 11.765], [6.634, 8.382, 7.314], [4.881, 0.911, 16.386], [3.826, 2.789, 8.629], [7.15, 9.703, 11.412], [9.465, 2.589, 8.081], [0.504, 2.255, 7.618], [10.325, 10.15, 14.404], [0.507, 7.86, 10.565], [0.215, 10.23, 7.575], [5.537, 7.827, 10.589], [9.564, 5.928, 5.894], [5.736, 3.576, 13.102], [0.152, 10.073, 5.94], [0.313, 3.373, 11.358], [6.225, 2.973, 10.576], [8.408, 1.641, 5.645], [4.251, 2.934, 7.089], [5.741, 6.997, 7.316], [3.581, 9.814, 10.767], [5.97, 5.375, 7.237], [7.142, 5.053, 6.173], [6.652, 5.379, 11.414], [5.689, 0.572, 5.907], [8.088, 7.968, 6.77], [10.138, 7.206, 8.205], [0.013, 1.866, 10.78], [1.265, 5.753, 11.89], [5.966, 4.535, 10.195], [8.391, 1.663, 7.28], [3.273, 3.675, 9.898], [6.766, 9.087, 8.756], [2.854, 0.858, 5.952], [1.548, 0.157, 5.28], [4.211, 0.313, 5.237], [1.257, 1.159, 9.807], [9.783, 7.117, 9.767], [8.225, 5.601, 16.559], [4.366, 4.841, 10.223], [1.125, 8.238, 13.072], [1.862, 4.472, 9.589], [4.683, 4.481, 6.79], [1.249, 9.426, 14.179], [4.295, 8.531, 11.399], [3.311, 3.033, 14.719], [9.354, 2.146, 9.654], [3.076, 2.492, 6.027], [7.278, 4.866, 15.544], [9.89, 5.532, 10.123], [6.43, 4.784, 8.672], [8.324, 7.649, 10.216], [9.149, 4.119, 7.685], [6.153, 5.23, 12.966], [2.651, 0.53, 7.563], [3.097, 7.431, 11.564], [9.586, 7.378, 6.671], [9.504, 0.503, 5.246], [8.792, 3.213, 5.246], [6.974, 1.133, 5.056], [3.108, 2.878, 11.306], [6.045, 9.573, 6.401], [6.434, 2.41, 12.089], [5.433, 1.809, 6.943], [8.686, 4.574, 6.191], [5.479, 1.086, 12.355], [6.232, 10.133, 12.716], [0.685, 4.769, 10.68], [1.196, 0.878, 8.197], [7.035, 10.317, 14.091], [10.424, 8.464, 5.774], [8.509, 2.625, 20.167], [2.556, 10.389, 13.94], [1.486, 2.621, 20.257], [1.472, 6.57, 18.706], [10.206, 1.238, 22.129], [3.227, 4.021, 19.701], [3.041, 7.821, 18.28], [4.925, 2.598, 20.278], [4.951, 1.242, 18.642], [10.16, 4.058, 19.679], [10.179, 9.275, 19.906], [6.653, 9.002, 19.801], [6.706, 5.017, 23.517], [5.06, 5.037, 19.36], [4.957, 8.969, 23.882], [0.077, 2.903, 14.874], [4.957, 7.601, 22.411], [5.704, 4.941, 16.125], [3.201, 3.766, 21.931], [6.705, 6.485, 22.123], [10.209, 3.766, 21.934], [10.205, 5.015, 23.52], [3.203, 1.237, 22.126], [8.351, 1.248, 18.472], [4.953, 3.72, 23.882], [1.458, 8.966, 23.883], [7.294, 5.587, 14.041], [10.204, 6.485, 22.127], [6.631, 10.456, 18.226], [1.458, 3.719, 23.894], [1.455, 0.908, 23.944], [8.455, 0.912, 23.943], [3.263, 10.456, 18.218], [8.452, 6.164, 23.941], [6.712, 3.764, 21.934], [4.956, 0.91, 23.936], [1.474, 5.119, 20.117], [4.956, 2.351, 22.41], [6.713, 9.014, 21.928], [3.275, 10.087, 16.173], [1.455, 7.6, 22.409], [1.454, 6.162, 23.941], [8.456, 7.602, 22.409], [3.261, 9.098, 19.848], [3.258, 2.554, 18.284], [1.526, 10.314, 20.078], [1.877, 5.192, 14.827], [1.448, 7.824, 20.342], [10.206, 10.262, 23.514], [1.511, 1.289, 18.673], [10.434, 8.052, 18.259], [10.432, 2.753, 18.165], [3.207, 6.486, 22.127], [6.708, 10.266, 23.513], [10.208, 9.015, 21.927], [8.361, 10.347, 19.972], [6.681, 3.927, 19.804], [8.523, 7.837, 20.167], [1.455, 2.353, 22.418], [8.458, 2.355, 22.416], [3.205, 10.262, 23.513], [8.461, 3.72, 23.893], [1.648, 1.051, 16.594], [8.237, 5.12, 19.456], [3.204, 5.015, 23.518], [6.709, 1.237, 22.124], [4.927, 7.858, 20.318], [4.957, 6.162, 23.944], [8.459, 8.969, 23.884], [8.626, 6.828, 18.066], [3.205, 9.014, 21.926], [6.638, 7.592, 18.276], [4.75, 5.913, 13.308], [0.256, 0.948, 12.047], [2.825, 5.198, 17.927], [10.165, 9.613, 16.546], [7.926, 2.122, 12.494], [3.027, 4.621, 13.319], [5.023, 9.035, 12.802], [8.473, 8.315, 16.592], [6.721, 9.522, 16.189], [7.502, 3.262, 15.286], [6.614, 2.559, 18.254], [4.741, 6.562, 17.606], [1.409, 3.437, 16.154], [10.35, 5.498, 18.157], [4.671, 8.652, 16.235], [2.622, 0.814, 11.882], [5.343, 2.816, 15.512], [8.966, 1.518, 14.308], [10.215, 0.239, 18.432], [8.49, 0.709, 16.457], [4.961, 10.348, 20.075]]}, "structure_after_r2SCAN": {"cell_angstrom": [10.5, 10.5, 29.0], "elements": "O Si Si Si O O O Si O O O O O O O Si O O Si Si O O Si O O Si O O Si O Si O Si O Si O O O Si O O O O O Si Si O O O Si O O O O Si O O Si O O O O O Si O Si O Si Si Si O O O O O Hf O Hf O O Hf Hf Hf Hf Hf O O O Hf O O O O Hf O Hf O O O O O O O O O O O O O Hf O Hf Hf O Hf Hf O O O O Hf Hf O O O Hf O O Hf O Hf Hf Hf O O O Hf O O O O Hf O O O O O Ho O Ce O O Ho O O Ho Ce O O Ho Ho Ho O O O", "tags": "111010100110101011000100100011101000011111101111011010101000010100111010111121111111212121222221221212221222122122211111211122211122221122122121111111111111111111111", "positions_angstrom": [[1.854, 8.376, 15.508], [7.025, 8.453, 10.22], [1.624, 7.17, 11.68], [6.634, 8.382, 7.314], [5.118, 0.352, 16.183], [3.826, 2.789, 8.629], [7.26, 9.569, 11.371], [9.465, 2.589, 8.081], [0.504, 2.255, 7.618], [10.502, 9.756, 14.322], [0.604, 7.676, 10.527], [0.215, 10.23, 7.575], [5.596, 7.732, 10.532], [9.564, 5.928, 5.894], [5.917, 3.362, 12.942], [0.152, 10.073, 5.94], [0.32, 3.231, 11.372], [6.355, 2.825, 10.451], [8.408, 1.641, 5.645], [4.251, 2.934, 7.089], [5.741, 6.997, 7.316], [3.611, 9.732, 10.823], [5.97, 5.375, 7.237], [7.142, 5.053, 6.173], [6.824, 5.221, 11.38], [5.689, 0.572, 5.907], [8.088, 7.968, 6.77], [10.138, 7.206, 8.205], [-0.064, 1.752, 10.797], [1.391, 5.546, 11.875], [6.05, 4.413, 10.189], [8.391, 1.663, 7.28], [3.319, 3.579, 9.949], [6.766, 9.087, 8.756], [2.854, 0.858, 5.952], [1.548, 0.157, 5.28], [4.211, 0.313, 5.237], [1.212, 1.074, 9.819], [9.837, 6.99, 9.757], [8.249, 4.83, 16.584], [4.447, 4.693, 10.341], [1.221, 7.902, 13.017], [1.909, 4.346, 9.61], [4.683, 4.481, 6.79], [1.435, 9.084, 14.086], [4.359, 8.425, 11.367], [3.459, 2.538, 14.37], [9.336, 2.105, 9.636], [3.076, 2.492, 6.027], [7.387, 4.203, 15.427], [9.958, 5.405, 10.108], [6.43, 4.784, 8.672], [8.364, 7.52, 10.166], [9.149, 4.119, 7.685], [6.35, 5.0, 12.936], [2.651, 0.53, 7.563], [3.216, 7.264, 11.475], [9.586, 7.378, 6.671], [9.504, 0.503, 5.246], [8.792, 3.213, 5.246], [6.974, 1.133, 5.056], [3.143, 2.721, 11.308], [6.045, 9.573, 6.401], [6.645, 2.221, 11.937], [5.433, 1.809, 6.943], [8.686, 4.574, 6.191], [5.665, 0.949, 12.398], [6.352, 9.953, 12.674], [0.727, 4.612, 10.694], [1.196, 0.878, 8.197], [7.18, 10.07, 14.036], [10.424, 8.464, 5.774], [8.817, 1.916, 19.966], [2.704, 10.044, 13.776], [1.782, 1.915, 20.083], [1.737, 5.878, 18.497], [10.488, 0.507, 21.927], [3.502, 3.325, 19.537], [3.341, 7.11, 18.064], [5.209, 1.903, 20.087], [5.224, 0.599, 18.438], [10.428, 3.392, 19.513], [10.466, 8.586, 19.708], [6.899, 8.309, 19.605], [6.988, 4.286, 23.315], [5.352, 4.334, 19.171], [5.24, 8.238, 23.68], [0.28, 2.395, 14.722], [5.24, 6.87, 22.21], [5.771, 4.168, 15.869], [3.484, 3.035, 21.73], [6.988, 5.754, 21.921], [10.492, 3.035, 21.733], [10.488, 4.284, 23.318], [3.486, 0.506, 21.924], [8.577, 0.544, 18.31], [5.235, 2.988, 23.68], [1.741, 8.234, 23.681], [7.502, 5.148, 14.046], [10.487, 5.754, 21.925], [6.877, 9.766, 18.025], [1.74, 2.988, 23.692], [1.737, 0.177, 23.742], [8.738, 0.181, 23.741], [3.516, 9.776, 18.016], [8.735, 5.432, 23.739], [6.995, 3.033, 21.732], [5.239, 0.179, 23.734], [1.735, 4.431, 19.925], [5.239, 1.62, 22.209], [6.996, 8.283, 21.726], [3.577, 9.467, 16.016], [1.738, 6.869, 22.207], [1.737, 5.431, 23.739], [8.739, 6.871, 22.207], [3.536, 8.392, 19.645], [3.531, 1.874, 18.127], [1.806, 9.612, 19.882], [2.127, 4.767, 14.868], [1.722, 7.117, 20.126], [10.488, 9.531, 23.313], [1.79, 0.619, 18.508], [10.708, 7.401, 18.034], [10.817, 2.144, 17.974], [3.49, 5.755, 21.925], [6.991, 9.534, 23.311], [10.49, 8.284, 21.726], [8.62, 9.625, 19.776], [6.98, 3.234, 19.634], [8.811, 7.128, 19.945], [1.738, 1.622, 22.216], [8.74, 1.624, 22.214], [3.487, 9.531, 23.311], [8.743, 2.989, 23.691], [1.949, 0.539, 16.411], [8.538, 4.433, 19.358], [3.487, 4.283, 23.316], [6.992, 0.505, 21.922], [5.188, 7.144, 20.111], [5.24, 5.431, 23.742], [8.742, 8.238, 23.683], [8.872, 6.17, 17.925], [3.488, 8.283, 21.724], [6.88, 6.899, 18.113], [4.976, 5.726, 13.287], [0.187, 0.782, 12.039], [3.101, 4.491, 17.775], [10.331, 8.979, 16.386], [8.136, 1.865, 12.288], [3.235, 4.416, 13.328], [5.137, 8.874, 12.764], [8.686, 7.65, 16.391], [6.981, 8.942, 16.007], [7.668, 2.642, 15.034], [6.913, 1.864, 18.113], [5.028, 5.809, 17.503], [1.666, 2.774, 16.03], [10.59, 4.844, 17.973], [4.962, 8.084, 16.01], [2.555, 0.703, 11.896], [5.509, 2.095, 15.0], [9.17, 1.074, 14.127], [10.485, -0.41, 18.253], [8.734, 0.078, 16.305], [5.216, 9.658, 19.852]]}, "notes_on_the_results": {"known_limit": "Where our DFT code holds a lanthanide's 4f shell in the core, it uses pslibrary's PAW files with an added f projector. That projector was set by agreement with VASP, so a repeat in VASP isn't wholly independent. "}, "run_times": ["melt and quench of 2 cells with the learned potential PET-MAD, 64 runs (165 atoms): 2,097 to 5,542 s each on 4 vCPUs (AMD EPYC, Intel Xeon).", "r²SCAN relaxation in our DFT code, 128 runs (165 atoms): 341 to 6,477 s each on 16 vCPUs (AMD EPYC, Intel Xeon).", "HSE06 single point in our DFT code, 4 runs (165 atoms): 601 to 777 s each on 16 vCPUs (AMD EPYC)."]}